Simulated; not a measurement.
{"series": "The resistance of grain boundaries in Co (fcc): symmetric tilt about [001]", "what_changes": "the tilt angle, which is 0° on (100). A member keeps its usual name, which may be another description of the same boundary.", "about": "These values are gathered from the members' own records, and the series may have further members that aren't given here. A pair of members is compared in the methods that have both. The methods disagree on it if two put it in opposite orders, each by more than any stated margin, and it's otherwise too close to tell if one is within that margin. Signs are counted likewise. A percentage is null where the mean size is within the margin. Agreement between methods doesn't show that they're right.", "quantities": [{"quantity": "the specific resistance at 300 K, in fΩ m²", "methods_and_checks": ["The resistance leaves out the perfect crystals' ballistic one. In a magnet each spin's resistance is found alone, and the two are combined in parallel. This method missed its lab check. As a share of what measured polycrystals show for each boundary crossed, which is itself uncertain by up to twofold, the median resistance of clean coincidence boundaries was about 90% in Al, 20% in Cu and 20% in Ni. Against less certain measurements it was about 50% in Au and 80% in Mo. Aluminium's coherent twin resisted 9 times as much as in its one measurement, in each of two programs. Earlier studies by this method missed too, as real boundaries in bulk metals resisted more than the calculated ones."], "members": [{"member": "Σ13 (510)[001] symmetric tilt boundary, at 22.6°"}, {"member": "Σ17 (410)[001] symmetric tilt boundary, at 28.1°"}, {"member": "Σ5 (310)[001] symmetric tilt boundary, at 36.9°"}, {"member": "Σ5 (210)[001] symmetric tilt boundary, at 53.1°"}, {"member": "Σ13 (320)[001] symmetric tilt boundary, at 67.4°"}]}]}